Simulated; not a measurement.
{"formula": "Sc5Ge3", "space_group": "P6_3/mcm", "property": "dilute substitutional solute", "of": {"solute": "Cr"}, "method": {"name": "r²SCAN supercell, relaxed in a fixed cell and corrected for its strain", "program": "dft", "known_error": "In pure non-magnetic metals, plain r²SCAN missed 22 measured heats of solution by 0.13 eV on average and up to 0.5, 32 changes of volume by 0.6 Å³ and up to 3.8, with transition metals' the worst, and 18 bindings with a vacancy by 0.07 eV and up to 0.2, and all three heats at saturation were 0.3 to 0.7 eV too high; no compound was checked."}, "notes": ["One atom of Cr took the place of one of Sc or Ge in a supercell of 48 atoms that repeats every 9.9 Å, and the atoms were relaxed in the fixed cell. Each of three unlike sites was calculated.", "No site between the atoms was calculated. Each relaxation kept its starting symmetry, so a lower form with less would have been missed. Zero-point motion and the entropy of vibrations are left out.", "An element's sites are numbered in the order in which the structure lists them."], "values": {"replaces": "Sc", "site": ["Sc", "4d", "1/3", "2/3", 0], "heat_of_solution_from_its_element_eV": 0.7, "chemical_potential_of_the_replaced_atom_for_that_heat_from_its_element_eV": -0.85, "heat_of_solution_at_saturation_eV": 0.7, "change_of_volume_Å3_per_solute_atom": -6.9, "solute_moment_μB": 3.5}, "structure": {"cell": {"a": 7.936, "c": 5.902}, "sites": [["Sc", "4d", "1/3", "2/3", 0], ["Sc", "6g", 0.2412, 0, 0.25], ["Ge", "6g", 0.607, 0, 0.25]], "relaxed_in": "r²SCAN", "starting_structure": "a calculated one from the Materials Project"}, "ground_state": {"method": "r²SCAN", "program": "dft", "energy_above_hull_meV_per_atom": 0, "magnetic_order": "none"}, "notes_on_the_results": {"notes": ["Its heat of solution on Sc1 is 0.70 eV, counted from antiferromagnetic bcc Cr (space group Im-3m). That is for the growth of the host that favours the solute most, with a chemical potential, counted from the element at 0 K, of −0.85 eV for Sc, in equilibrium with solid Sc₄Ge₃ from OQMD. It would be 0.92 eV on Sc2 and 1.06 eV on Ge, in the growth that favours each. So those differences aren't site preferences. In a growth in which the host is poorest in Sc, the Cr prefers the site of Sc1 to that of Ge by 1.79 eV. In a growth in which the host is poorest in Ge, the Cr prefers the site of Ge to that of Sc1 by 0.49 eV. None of the compounds of Cr that were calculated would form first in that growth, so the heat at saturation is the same. The higher that is, the less dissolves. r²SCAN puts the magnetic metal Cr too low in energy beside many of its compounds, so a heat that is counted from it may be some tenths of an eV too high, above all where the solute loses its moment.", "Relaxing moves the nearest atoms: 6 Ge by 0.03 Å inwards on average; 8 Sc by 0.05 Å inwards on average. By the cell's stress and the host's bulk modulus, each atom of Cr would shrink the crystal by 6.9 Å³, or 34% of a mean atom's volume. The Cr has a moment of 3.51 μB. A real solute's may fluctuate or be screened, which this calculation can't show, and its size and heat depend on it. The cell has a net moment of 4.55 μB, along the solute's."]}, "run_times": {"this_property": ["Choice of a supercell: 2 s on 16 vCPUs (AMD EPYC).", "r²SCAN single point (16 atoms, 525 k-points): 5 s on one H100 GPU.", "r²SCAN single point, 8 runs: from 83 s (16 atoms, 525 k-points) to 16 min (48 atoms, 175 k-points, spin-polarised) on 16 vCPUs (AMD EPYC), summing to 41 min.", "r²SCAN relaxation in a fixed cell, 9 runs (48 atoms, 3×3×3 k-mesh): from 34 s (4 steps) to 4.7 min (spin-polarised, 6 steps) on 16 vCPUs (AMD EPYC), summing to 18 min.", "Together these used 16 vCPU-hours and 5 s of an H100.", "Its runs, timed or not, include those on the perfect crystal, but not any shared ones behind its elements' energies and its competing phases."]}}